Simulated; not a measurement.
{"formula": "CsPuCl14", "space_group": "C2", "property": "band gap", "method": {"name": "HSE06, without phonons or spin–orbit coupling", "program": "dft", "known_error": "In our tests HSE06 left no gap in two magnets that are measured to have one of about 1 eV or more."}, "notes": ["The calculation keeps the crystal's symmetry, so it could miss a gap that needs orbitals or charges to order, or atoms to pair.", "The remaining notes are on the crystal's structure and ground state.", "A partly filled 5f shell has several states in r²SCAN, and a calculation can end in one that is up to 0.1 eV per atom above the lowest, with another gap and another ranking of the magnetic orders.", "r²SCAN+rVV10 can give a metal moments that are too large, or that the real one lacks, and can choose the wrong order."], "caution": "The crystal's structure or ground state is in some doubt; see the notes after the results.", "structure": {"cell": {"a": 9.288, "b": 14.278, "c": 7.409, "beta": 100.44}, "sites": [["Cs", "2a", 0, 0, 0], ["Pu", "2a", 0, 0.6721, 0], ["Cl", "2b", 0, -0.054, 0.5], ["Cl", "2b", 0, 0.4494, 0.5], ["Cl", "4c", 0.055, 0.2297, 0.7979], ["Cl", "4c", 0.104, 0.6748, 0.3326], ["Cl", "4c", 0.1288, 0.1803, 0.3586], ["Cl", "4c", 0.1843, 0.7964, 0.9499], ["Cl", "4c", 0.1584, 0.5408, 0.9319], ["Cl", "4c", 0.2546, 0.9144, 0.4916]], "relaxed_in": "r²SCAN+rVV10", "starting_structure": "a calculated one from the Alexandria database"}, "values": {"band_gap_eV": 0.0}, "ground_state": {"method": "r²SCAN+rVV10", "program": "dft", "energy_above_hull_meV_per_atom": 114, "band_gap_eV": 0.0, "band_gap_with_spin_orbit_eV": 0.0, "magnetic_order": "ferromagnetic", "kind_of_order_is_decided_in_this_method": false}, "notes_on_the_results": {"notes": ["It isn't counted as a half-metal in HSE06: the majority spin has a gap of 0.09 eV, but the Fermi level lies at or beyond its lower edge.", "The remaining notes are on the crystal's structure and ground state.", "The crystal's relaxation moved far from the starting structure.", "The ground state's moments on plutonium are the spins alone, without the orbital moments that spin–orbit coupling brings. The real moments on plutonium, and their order, may be quite different, or they may vanish.", "The magnetic order is undecided, since the lowest states are too close to rank with confidence.", "r²SCAN puts the filled 5f levels of plutonium too high and the empty ones too low, which can close a gap, and then makes its magnetic order unreliable. Such salts are usually insulators, so the real crystal may well have a gap."]}, "run_times": {"this_property": ["HSE06 single point with band energies, 2 runs (16 atoms, 36 k-points, bands at 10 k-points, spin-polarised): 17 to 40 min each on 32 vCPUs (Intel Xeon).", "PBEsol+U single point, 8 runs (16 atoms, 6 k-points, spin-polarised): 41 s to 3.1 min each on 4 vCPUs (Intel Xeon), summing to 9.5 min.", "PBEsol+U search for the lowest filling of the orbitals (16 atoms, 6 k-points, spin-polarised, light settings): 2.9 min on 4 vCPUs (Intel Xeon).", "Together these used 31 vCPU-hours."]}}